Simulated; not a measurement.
{"formula": "Ce15B8N25", "space_group": "R-3c", "property": "the band gap in LAK, TASK, mTASK or HLE17, semilocal stand-ins for a hybrid", "method": {"name": "a meta-GGA made for gaps, starting from the crystal as relaxed in r²SCAN", "program": "VASP 6.6.1", "settings": {"functional": "mTASK"}, "run_in": "mTASK", "in_general": "Each meta-GGA is self-consistent on the ground state's structure and magnetic order, without spin–orbit coupling. Against measured gaps, our mean signed errors for s–p semiconductors and for insulators over 4.5 eV were: TASK +0.1 and −0.5 eV, mTASK +0.4 and +0.5, LAK −0.2 and −2.4, HLE17 −0.3 and −1.7, and r²SCAN −0.6 and −2.5. All were low for oxides with empty d shells, and TASK averaged −0.7 in oxides and fluorides. VASP gives the levels, and our own scripts find the band edges. Any check in GPAW calls Libxc through a wrapper of our own for LAK and HLE17, and makes some of its PAW files afresh.", "caveats": ["In an insulator, potentials of this kind put the f levels of Ce too near the Fermi level. So a real gap that involves them usually comes out too small, and is often missing where the shell holds electrons."]}, "notes": ["In an insulator, potentials of this kind put the f levels of Ce too near the Fermi level. So a real gap that involves them usually comes out too small, and is often missing where the shell holds electrons."], "values": {"band_gap_in_mTASK_in_eV": 0, "excess_of_the_least_direct_gap_over_the_band_gap_in_mTASK_in_eV": null}, "structure": {"cell": {"a": 14.226, "c": 20.911}, "sites": [["Ce", "18e", 0.1501, 0, 0.25], ["Ce", "36f", 0.0019, 0.2612, 0.8376], ["Ce", "36f", 0.0182, 0.1605, 0.0705], ["B", "12c", 0, 0, 0.1653], ["B", "36f", 0.0257, 0.4637, 0.6266], ["N", "6b", 0, 0, 0], ["N", "36f", -0.0006, 0.2074, 0.9541], ["N", "36f", 0.0083, 0.4834, 0.4218], ["N", "36f", 0.0191, 0.1096, 0.8328], ["N", "36f", 0.0488, 0.4549, 0.8216]], "relaxed_in": "r²SCAN", "starting_structure": "a measured one from the Crystallography Open Database"}, "notes_on_the_results": {"notes": ["Band gap in mTASK, by VASP, on the structure and in the magnetic order that r²SCAN gave: none, or under 0.05 eV, as the valence and conduction bands touch or nearly do. It is a half-metal, with a gap of 1.78 eV in the minority spin. It keeps the ground state's symmetry and order of moments, so a gapped state with the orbitals or the charges ordered otherwise would be missed.", "Band gap in r²SCAN itself, by our DFT code in the ground state: none, or under 0.05 eV, as the valence and conduction bands touch or nearly do.", "Moments within atomic spheres in mTASK: Ce 0.52 to 0.64 μB (r²SCAN has 0.49 to 0.61)."]}, "run_times": {"this_calculation": ["VASP, mTASK ground state and band-edge search, including its r²SCAN start (96 atoms, 3×3×3 k-mesh, spin-polarised): 13 h on 60 vCPUs (AMD EPYC)."]}}